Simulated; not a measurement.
{"property": "charge levels of a point defect", "host": "zinc-blende AlAs", "formula": "AlAs", "space_group": "F-43m", "defect": "an interstitial H", "symbol": "H_i", "method": "The defects' values and the gaps are calculated by DFT, and not measured. The main ones are the hybrid HSE06's, with r²SCAN's beside them where those were obtained. The program is the DFT code, a plane-wave PAW code, at 420 eV, with one mean-value k-point in each supercell. In every functional the cell is held at r²SCAN's lattice, and the host's sites and the distances between them are r²SCAN's. At each charge r²SCAN relaxed many starts in the small cell (sites, bonds made or broken, spins and random moves), and the best of those in the main cell. HSE06 then relaxed the best few at the charges that might be stable, with further starts where a carrier might settle on one atom. In the main cell the lowest states' energies add r²SCAN's change from that k-point to a 2×2×2 mesh. Charged cells have Kumagai and Oba's correction (Phys. Rev. B 89, 195205), by our own code, with the static permittivity. Band edges are the perfect crystal's in the same functional, a hybrid's from a coarse mesh plus r²SCAN's change to a fine one, and they aren't shifted to the measured gap. As a check of the size, r²SCAN's lowest structures were relaxed again in the large cell. There is no spin–orbit coupling, dispersion term or vibrational energy. Each run's spin is collinear and fixed. Open shells with no net spin were tried only on dangling bonds in a covalent crystal, or where some moments had turned over by themselves. Holes on separate anions were mostly tried only with parallel spins, so their net spin is undecided.", "known_error": "Against 60 measured levels of pairs, most of them in Si and none a deep one in an oxide, this method's HSE06 missed by 0.09 eV on average and by at most 0.42, so close levels or spins may be in the wrong order, and 14 of the 60 came out metastable or at or beyond a band's edge. Against 18 measured binding energies HSE06 missed by 0.21 eV on average and by at most 0.74, nearly always binding too strongly. Other functionals' values weren't checked against measurements. Levels in wide-gap oxides and nitrides are probably less sure, since they move with the share of exact exchange. The large cell moved about 95% of r²SCAN's levels and bindings by 0.09 eV or less, though it tends to move a layered host's further. Searching 61 defects again, with three times the random moves, found a lower state in HSE06 for 5 of them, by 0.2 to 0.5 eV, and at 7 of 183 stable charges.", "definitions": "Each charge has the lowest sites, shape and spin that were found for it, so a level may join states on unlike sites. Levels are thermodynamic. Stable charges, structures and unlabelled values are HSE06's. A level at or just beyond an edge is of a localised state, and may lie inside the real gap, above all where HSE06's is too narrow. Another functional's values are for the same charges, from its own valence band, and may lie outside its own gap. They're left out where no such state was obtained in it, or its lowest isn't counted. A state isn't counted if a carrier has over 30% of its weight spread on the far half of the atoms, so shallow, hydrogen-like levels are missing, and such a donor or acceptor shows as charged across the gap. Nor is one in which the host breaks down at an extreme charge, by joining its anions with more holes than the parts bring or by further atoms leaving their sites, though most that have a milder charge's shape do count, as do most pairs with v_O at +2. Such states weren't searched in full. A state's energy is its cell's less the perfect cell's, with its electrons exchanged at the valence band's top and no reservoir for its atoms. Its nearest atoms are in Å from its middle. An atom's moment is the spin in its share of the cell, which can be a neighbour's dangling bond's. A small v is a vacancy.", "notes_with_values_in_HSE06_unless_they_name_another_method": [], "band_gap_eV": {"HSE06": 2.09, "r2SCAN": 1.82}, "stable_charges_in_HSE06": [1, -1], "charge_transition_levels": [{"transition": "(+1/-1)", "above_valence_band_eV": {"HSE06": 1.04, "r2SCAN": 0.81, "r2SCAN_in_the_large_cell": 0.82}, "below_conduction_band_in_HSE06_eV": 1.05}], "levels_of_metastable_charges_between": [{"transition": "(+1/0)", "above_valence_band_eV": {"HSE06": 1.6, "r2SCAN": 1.32, "r2SCAN_in_the_large_cell": 1.32}, "below_conduction_band_in_HSE06_eV": 0.49}, {"transition": "(0/-1)", "above_valence_band_eV": {"HSE06": 0.47, "r2SCAN": 0.31, "r2SCAN_in_the_large_cell": 0.31}, "below_conduction_band_in_HSE06_eV": 1.62}], "states": [{"method": "HSE06, with r²SCAN's change to the finer mesh in its energy", "charge": 1, "stable_for_fermi_levels_eV": [0.0, 1.04], "net_spin_μB": 0, "structure": "One H lies between the sites, with 1 As at 1.54 Å and 1 Al at 1.85 Å. Of the host's other atoms, these have drawn apart: As–Al from 2.46 to 3.39 Å.", "energy_eV": {"HSE06": -15.482}, "of_which_Kumagai_Oba_correction_eV": 0.121, "nearest_atoms": ["H 0.00 0.00 0.00", "As 0.90 0.86 0.90", "Al -1.06 -1.10 -1.05", "Al 2.18 2.14 -0.80", "Al -0.80 2.14 2.18", "Al 2.17 -0.85 2.18", "As -2.23 0.66 -2.22", "As 0.69 -2.26 -2.22", "As -2.22 -2.26 0.70"]}, {"method": "HSE06, with r²SCAN's change to the finer mesh in its energy", "charge": 0, "stable_for_fermi_levels_eV": null, "net_spin_μB": 1, "structure": "One H lies between the sites, with 2 Al at 2.00 to 2.09 Å and 1 As at 2.18 Å. Its largest moments, in μB, are 0.39 on H and 0.21 on As.", "energy_eV": {"HSE06": -13.88}, "of_which_Kumagai_Oba_correction_eV": 0}, {"method": "HSE06, with r²SCAN's change to the finer mesh in its energy", "charge": -1, "stable_for_fermi_levels_eV": [1.04, 2.09], "net_spin_μB": 0, "structure": "One H lies between the sites, with 2 Al at 1.88 to 1.89 Å.", "energy_eV": {"HSE06": -13.407}, "of_which_Kumagai_Oba_correction_eV": 0.108, "nearest_atoms": ["H 0.00 0.00 0.00", "Al -1.14 0.96 -1.14", "Al 1.15 0.96 1.15", "Al 1.42 -1.66 -1.42", "Al -1.42 -1.66 1.42", "As 0.00 2.78 0.00", "As 0.04 -0.29 -2.90", "As -2.90 -0.29 0.04", "As 2.90 -0.29 -0.03", "As -0.03 -0.29 2.90", "As 0.00 -3.10 0.00"]}], "search": {"charges_tried": [-3, -2, -1, 0, 1, 2, 3], "r2SCAN_relaxations_in_the_small_cell": 342, "r2SCAN_relaxations_in_the_main_cell": 20, "HSE06_relaxations": 7}, "host_crystal": {"lattice": "relaxed in r²SCAN", "primitive_cell_Å": ["2.8390 -2.8390 0.0000", "-2.8390 0.0000 -2.8389", "2.8390 2.8390 0.0000"], "atoms_Å": ["Al 0.0000 0.0000 0.0000", "As 1.4195 -1.4195 -1.4195"], "static_permittivity_in_r2SCAN_xx_yy_zz": [10.2, 10.2, 10.2], "supercells": {"small": {"atoms": 64, "nearest_image_Å": 11.4}, "main": {"atoms": 216, "nearest_image_Å": 17.0, "matrix": [[-3, -6, -3], [-3, 0, 3], [-3, 0, -3]], "k_point": [0.23, -0.23, -0.25]}, "large": {"atoms": 512, "nearest_image_Å": 22.7}}}, "run_times": ["search of many r²SCAN relaxations, four at a time, in the small cell, 7 runs (65 atoms): 404 to 1,924 s each on 16 vCPUs (AMD EPYC).", "r²SCAN relaxation, in the main cell, 17 runs: 5 to 12 s each on one H100.", "r²SCAN relaxation, in the main cell, 4 runs: 237 to 439 s each on 16 vCPUs (AMD EPYC).", "HSE06 band edges, in the primitive cell (2 atoms): 7 s on 32 vCPUs (AMD EPYC).", "r²SCAN band edges, in the primitive cell, 2 runs (2 atoms): 5 to 24 s each on 32 vCPUs (AMD EPYC).", "HSE06 relaxation, in the main cell, 8 runs: 11 to 38 s each on one H100.", "r²SCAN single point, in the main cell on 2×2×2 k-points, 12 runs: 8 to 14 s each on one H100.", "r²SCAN single point, in the main cell, 5 runs: 4 to 6 s each on one H100.", "r²SCAN relaxation, in the large cell, 4 runs: 11 to 29 s each on one H100."]}